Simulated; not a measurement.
{"formula": "Bi6MgO4(AsO4)4", "space_group": "P-1", "property": "spin–orbit splittings at the band edges", "method": {"name": "r²SCAN with spin–orbit coupling", "program": "dft", "known_error": "In our tests on 11 semiconductors with no atom heavier than tellurium, r²SCAN's split-off energies were typically 5% under the measured ones (in Carrier and Wei, arXiv:cond-mat/0403409), while its gaps are usually too narrow, and its spin splittings have had only one test against measurement (Sakano et al., arXiv:1205.3005)."}, "notes": ["The bands, and so the gap, were made self-consistent with spin–orbit coupling, with no atom moved.", "The crystal has an inversion, which with time reversal keeps every level twofold, so no band's spins are split.", "Coordinates of k are in the reciprocal axes of the conventional cell.", "The remaining notes are on the crystal's structure and ground state.", "With spin–orbit coupling a gap in r²SCAN is usually too narrow, so it needn't be nearer the real one than the gap without."], "caution": "The crystal's structure or ground state is in some doubt; see the notes after the results.", "structure": {"cell": {"a": 7.011, "b": 7.746, "c": 9.523, "alpha": 105.96, "beta": 94.47, "gamma": 113.87}, "sites": [["Bi", "2i", 0.1948, 0.7, 0.675], ["Bi", "2i", 0.3505, 0.1369, 0.5223], ["Bi", "2i", 0.4244, 0.7895, 0.0723], ["Mg", "1a", 0, 0, 0], ["As", "2i", 0.0578, 0.2562, 0.7743], ["As", "2i", 0.3214, 0.3708, 0.241], ["O", "2i", 0.0707, 0.8175, 0.4057], ["O", "2i", 0.0744, 0.2039, 0.2445], ["O", "2i", 0.1003, 0.8432, 0.1145], ["O", "2i", 0.1638, 0.51, 0.8407], ["O", "2i", 0.2522, 0.1797, 0.7605], ["O", "2i", 0.3213, 0.2662, 0.0586], ["O", "2i", 0.335, 0.6022, 0.2929], ["O", "2i", 0.3494, 0.8984, 0.8891], ["O", "2i", 0.445, 0.9613, 0.6257], ["O", "2i", 0.4774, 0.6218, 0.6435]], "relaxed_in": "r²SCAN", "starting_structure": "a guess, made by putting other elements into another crystal's structure, and relaxing or resizing it with learned potentials"}, "values": {"r²SCAN_gap_without_the_coupling_eV": 3.9, "r²SCAN_gap_with_the_coupling_eV": 3.5, "valence_top_at": "Γ", "conduction_bottom_at": "near k = (0.42, 0.08, −0.08)", "valence_spin_splitting_meV": 0, "valence_spin_splitting_coefficient_α_eV_Å": 0, "conduction_spin_splitting_meV": 0, "conduction_spin_splitting_coefficient_α_eV_Å": 0}, "ground_state": {"method": "r²SCAN", "program": "dft", "energy_above_hull_meV_per_atom": 0, "magnetic_order": "none"}, "notes_on_the_results": {"notes": ["Without the coupling, neither edge is a threefold level that lies clear of the other bands, so no split-off energy is given.", "The remaining notes are on the crystal's structure and ground state.", "The ground state's band edges weren't searched for again with spin–orbit coupling, so its gap with that may be too wide.", "Without spin–orbit coupling, a wide gap in r²SCAN of an oxide of Bi is typically within about 10% of the measured edge of absorption."]}, "run_times": {"this_property": ["r²SCAN+SOC single point with band energies (31 atoms, 24 k-points, with a search for the band edges over many further k-points): 35 s on 16 vCPUs (AMD EPYC)."]}}